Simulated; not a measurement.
{"reaction": "[Ru(H₂O)₆]³⁺ + C₅H₁₀NO₂S⁻ ⇌ [Ru(C₅H₁₀NO₂S)(H₂O)₃]²⁺ + 3 H₂O", "what": "Binding of C₅H₁₀NO₂S⁻, to give Ru(III) with 1 × L-methioninate, at a net charge of +2", "ligand": {"name": "L-methioninate", "as_a_neutral_molecule": "C₅H₁₁NO₂S", "SMILES_without_its_movable_protons,_and_with_its_donors_numbered": "[NH2:1][C@@H](CC[S:4]C)C([O-:2])=[O:3]"}, "about": "An equilibrium in water at 25 °C and infinite dilution, of the sort that decides what wet etches, cleans and polishes dissolve and keep in solution. A complex here has one central atom, and is given in its lowest form found, with whatever number of bound waters that has. Ions and ligands are crossed to fill series, so many of these species would really precipitate, polymerise or react further, or form too slowly to be seen, and none of that is considered.", "series": ["Binding of C₅H₁₀NO₂S⁻, to give M(III) with 1 × L-methioninate, at a net charge of +2", "Binding of L, with a charge of −1, to give Ru(III) with 1 × L, at a net charge of +2", "Binding of C₅H₁₀NO₂S⁻, to give Ru(III) with n × L-methioninate, at a net charge of +3 − n"], "method": {"solvent": "There are two models of the water, both inside a continuum. The fuller one gives each solute 12 explicit outer waters, beyond any that are bound to its centre. The other has no outer waters. The continuum has no hydrogen bonds, and hydrates small or highly charged ions too weakly, so without outer waters a reaction that neutralises charge is often too favourable by many powers of ten.", "structures": "The learned potential OrbMol-v2, with a cheap continuum and corrections from DFT, searched the number of bound waters, the donors, the protons' places, the shape and the conformation. The lowest forms were then relaxed in B3LYP-D4 by PySCF, in C-PCM water with SMD's radii, with def2-SVP on H to F, def2-TZVP on heavier atoms (less the main groups' f functions), and diffuse functions on N, chalcogens and halogens. They were ranked by their free energy in ωB97M-V, the main method, less 8 kJ/mol for each bound water, which is our estimate of its gain from outer waters. The lowest was given outer waters, as were any close second and any likely form with one or two more bound waters, which may last only among outer ones. The lowest of those was then taken, by that method and the potential's vibrations, or by DFT's own where those were in doubt. It's used in every method. The model with no outer waters uses the form from which that cluster was begun, which needn't be its own lowest. Except under its clusters, a species is described below as it is with no outer waters.", "outer_waters": "The learned potential searched about 250 arrangements of the outer waters on that form, and B3LYP-D4 relaxed the whole of the likeliest cluster in which the solute keeps its protons and ligands. Its vibrations are from one-sided differences of DFT's forces, less the potential's estimate of their anharmonic error. A solute X has the chemical potential of X(H₂O)₁₂, less that of (H₂O)₁₂ at a twelfth of the liquid's concentration. One minimum so stands for the liquid's many arrangements. Bound waters may come off as it relaxes, which leaves more than 12 outer ones, and those further ones are subtracted at water's own chemical potential. The solute's conformation isn't searched again among the waters, so it may keep an inner hydrogen bond that they would really open. A free ligand, or an ion with only water's ligands, usually has the mean of two or three independent searches. Any CCSD(T) value with outer waters is ωB97M-V's, plus what CCSD(T) changes in the reaction without them, in which each proton is for this counted as H₃O⁺ less H₂O. There is none if a species has another form among the waters.", "free_energies": "All methods share the terms for nuclear motion: a rigid rotor with B3LYP-D4's unscaled harmonic vibrations, from differences of its forces, with Grimme's free-rotor entropy for modes under about 100 cm⁻¹. Small imaginary wavenumbers, which waters' nearly free turns often give, count as real. The terms include the spin's multiplicity and the symmetry number, which for a complex and its clusters is that of its donors on the nearest ideal polyhedron, halved if it's chiral and its ligand isn't. A linear complex has the whole molecule's, if that is larger. Other forms, conformers and orbital degeneracy aren't counted. Solutes are at 1 mol/L, and water is the pure liquid.", "energies": "Final energies are single points by PySCF, in the def2-TZVPD basis with density fitting, in SMD's continuum of water at 25 °C, with SMD18's radii for Br and I and at least 2 Å for each metal. Elements past Kr have def2's scalar-relativistic core potentials, and there is no other relativity, no spin–orbit coupling and no counterpoise correction. The second continuum is C-PCM, with 1.2 times the van der Waals radii (1.32 Å for H, and at least 2.4 Å for metals) and no surface tensions. The values in a vacuum are on the same structures. There most ions with two or more negative charges don't bind their last electrons, which only the basis holds in. Open shells are unrestricted. Several fillings of the centre's open shell were tried where its levels lie close.", "water": "With outer waters, a water molecule's chemical potential is the step from (H₂O)₁₂ to (H₂O)₁₃, by the means of about 16 searches of each. Without them, it's that of one molecule in the continuum, at 55.34 mol/L.", "properties": "Charges, spins and Wiberg's bond orders are of ωB97M-V's orbitals in SMD, in intrinsic atomic orbitals that are built on the free atoms' Hartree–Fock orbitals. The frontier levels are that calculation's too, where the lowest empty one is often a diffuse state, and the dipole is about the centre of mass.", "tests": "Of 464 species that were searched again with twice the starts, 13 came out over 14 kJ/mol lower with outer waters, which is 2.5 powers of ten in a constant, and 13 as much higher. The largest fall was 25 kJ/mol. Of 925 searches of outer waters on ions that had several, 1 ended over 25 kJ/mol above their middle one, or the lower of two. Such a stray is left out, but wouldn't be noticed in a complex with a ligand, which nearly always has only one. In 189 reactions with no outer waters, ωB97M-V/def2-QZVPPD was 2.9 kJ/mol from the main method on average (4.2% of their free energies' mean size). In 189 reactions with no outer waters, ωB97M-V by Psi4 was 0.9 kJ/mol from the main method on average (1.3% of their free energies' mean size).", "runs": "The runs below include those on rival forms, whose warnings needn't apply to the forms that are used."}, "results": [{"model": "with 12 outer waters", "equation": "[Ru(H₂O)₆]³⁺ + C₅H₁₀NO₂S⁻ ⇌ [Ru(C₅H₁₀NO₂S)(H₂O)₃]²⁺ + 3 H₂O", "known_error": "Against 553 binding constants that were measured, or follow from measured constants, ωB97M-V's values with 12 outer waters were 2.5 powers of ten off on average (50% of their mean size), with a mean error of +1.8. The other methods' average misses were: PBE0-D3(BJ) 3.3, r²SCAN-D4 2.9, CCSD(T) 2.5 (on 131). Between like-charged cases that differ only in the ion or the ligand, the 2741 changes were off by 67% of their measured mean size, and 92% of the 1754 of a power of ten or more had the right sign. Within one oxidation state, the 2708 changes were off by 67% of their measured mean size, and 92% of the 1736 of a power of ten or more had the right sign. The check of ωB97M-V, whose marks were 2 powers of ten, 50% and 85%, was missed. For the 172 with a ligand that we class, like this one, as binding by two donors, the mean error was +2.3, with a standard deviation of 1.8. For the 51 with this case's charges, the mean error was +0.3, with a standard deviation of 2.1. For the 4 with this ligand, the mean error was +4.0. Too few have this ion to give an error for those.", "scatter": "Independent searches of one solute's outer waters scatter by about 6 kJ/mol, which here is a standard deviation of about 1.3 in the value.", "log₁₀ K of binding": {"ωB97M-V": 19.2, "PBE0-D3(BJ)": 24.1, "r²SCAN-D4": 22.5}, "agreement": "The 3 methods agree in sign, and span 4.9, or 26% of ωB97M-V's value. They share the structures and the model of the water, whose errors aren't in that spread."}, {"model": "with no outer waters", "equation": "[Ru(H₂O)₆]³⁺ + C₅H₁₀NO₂S⁻ ⇌ [Ru(C₅H₁₀NO₂S)(H₂O)₃]²⁺ + 3 H₂O", "known_error": "Against 553 binding constants that were measured, or follow from measured constants, ωB97M-V's values with no outer waters were 9.3 powers of ten off on average (185% of their mean size), with a mean error of +9.3. The other methods' average misses were: PBE0-D3(BJ) 10.0, r²SCAN-D4 10.1, LC-ωPBE-D3(BJ) 10.4, CCSD(T) 9.1 (on 188). Between like-charged cases that differ only in the ion or the ligand, the 2741 changes were off by 121% of their measured mean size, and 93% of the 1754 of a power of ten or more had the right sign. Within one oxidation state, the 2708 changes were off by 120% of their measured mean size, and 93% of the 1736 of a power of ten or more had the right sign. The check of ωB97M-V, whose marks were 2 powers of ten, 50% and 85%, was missed. For the 172 with a ligand that we class, like this one, as binding by two donors, the mean error was +9.8, with a standard deviation of 4.6. For the 51 with this case's charges, the mean error was +10.5, with a standard deviation of 5.4. For the 4 with this ligand, the mean error was +11.3. Too few have this ion to give an error for those.", "log₁₀ K of binding": {"ωB97M-V": 37.3, "PBE0-D3(BJ)": 41.9, "r²SCAN-D4": 41.9, "LC-ωPBE-D3(BJ)": 40.8}, "agreement": "The 4 methods agree in sign, and span 4.6, or 12% of ωB97M-V's value. They share the structures and the model of the water, whose errors aren't in that spread.", "in_another_continuum": {"ωB97M-V in C-PCM": 49.3}}], "free_energy's_parts_kJ_per_mol": {"ωB97M-V energy in a vacuum": -1445.3, "ωB97M-V SMD solvation": 1272.5, "B3LYP-D4 nuclear motion, with spin and symmetry": -40.0, "total with no outer waters": -212.8, "ωB97M-V change to the model with outer waters": 103.4, "total with 12 outer waters": -109.4}, "species": [{"species": "[Ru(H₂O)₆]³⁺", "spin": "doublet", "spins_tried": ["doublet"], "ωB97M-V_⟨S²⟩": 0.752, "coordination_number": 6, "shape": "octahedral", "bonds_to_the_centre": [{"donor": "H₂O", "B3LYP-D4_lengths_Å": [2.025, 2.026, 2.033, 2.034, 2.084, 2.084], "ωB97M-V_bond_orders": [0.41, 0.41, 0.41, 0.41, 0.35, 0.35]}], "ωB97M-V_charges_e": {"Ru": 1.47, "H₂O, on average": 0.26}, "ωB97M-V_spin_on_the_centre": 0.92, "most_positive_proton": {"on": "O", "ωB97M-V_charge_e": 0.459, "B3LYP-D4_bond_length_Å": 0.975}, "ωB97M-V_levels_eV": {"highest filled": -10.667, "lowest empty": -1.834}, "ωB97M-V_dipole_D": 0.03, "ωB97M-V_SMD_solvation_energy_kJ_per_mol": -1990.6, "B3LYP-D4_zero_point_energy_kJ_per_mol": 409.2, "symmetry_number": 24, "searched": {"relaxations by the learned potential": 396, "constitutions ranked by DFT": 6, "forms that DFT began to relax": 10}, "its_clusters_with_outer_waters": [{"hydrogen_bonds_given_to_the_outer_waters": 12, "hydrogen_bonds_taken_from_them": 2, "ωB97M-V_charge_on_them_e": 0.99, "B3LYP-D4_bonds_to_the_centre_Å": {"H₂O": [2.018, 2.02, 2.039, 2.05, 2.105, 2.11]}, "ωB97M-V_chemical_potential_less_that_with_no_outer_waters_kJ_per_mol": -108.7}, {"hydrogen_bonds_given_to_the_outer_waters": 12, "hydrogen_bonds_taken_from_them": 2, "ωB97M-V_charge_on_them_e": 0.98, "B3LYP-D4_bonds_to_the_centre_Å": {"H₂O": [2.026, 2.027, 2.041, 2.057, 2.096, 2.103]}, "ωB97M-V_chemical_potential_less_that_with_no_outer_waters_kJ_per_mol": -104.3}, {"hydrogen_bonds_given_to_the_outer_waters": 12, "hydrogen_bonds_taken_from_them": 2, "ωB97M-V_charge_on_them_e": 1.02, "B3LYP-D4_bonds_to_the_centre_Å": {"H₂O": [2.021, 2.027, 2.031, 2.058, 2.094, 2.121]}, "ωB97M-V_chemical_potential_less_that_with_no_outer_waters_kJ_per_mol": -104.6}]}, {"species": "C₅H₁₀NO₂S⁻", "spin": "singlet", "most_positive_proton": {"on": "N", "ωB97M-V_charge_e": 0.291, "B3LYP-D4_bond_length_Å": 1.022}, "ωB97M-V_most_negative_donor's_charge_e": -0.79, "ωB97M-V_levels_eV": {"highest filled": -8.409, "lowest empty": 1.007}, "ωB97M-V_dipole_D": 12.91, "ωB97M-V_SMD_solvation_energy_kJ_per_mol": -296.2, "B3LYP-D4_zero_point_energy_kJ_per_mol": 399.1, "symmetry_number": 1, "searched": {"relaxations by the learned potential": 220, "constitutions ranked by DFT": 1, "forms that DFT began to relax": 5}, "its_clusters_with_outer_waters": [{"hydrogen_bonds_given_to_the_outer_waters": 0, "hydrogen_bonds_taken_from_them": 6, "ωB97M-V_charge_on_them_e": -0.46, "ωB97M-V_chemical_potential_less_that_with_no_outer_waters_kJ_per_mol": -16.5}, {"hydrogen_bonds_given_to_the_outer_waters": 0, "hydrogen_bonds_taken_from_them": 7, "ωB97M-V_charge_on_them_e": -0.49, "ωB97M-V_chemical_potential_less_that_with_no_outer_waters_kJ_per_mol": -12.9}, {"hydrogen_bonds_given_to_the_outer_waters": 0, "hydrogen_bonds_taken_from_them": 7, "ωB97M-V_charge_on_them_e": -0.49, "ωB97M-V_chemical_potential_less_that_with_no_outer_waters_kJ_per_mol": -20.0}]}, {"species": "[Ru(C₅H₁₀NO₂S)(H₂O)₃]²⁺", "spin": "doublet", "spins_tried": ["doublet"], "ωB97M-V_⟨S²⟩": 0.754, "coordination_number": 6, "shape": "octahedral", "opposite_each_other": ["H₂O and amine N of C₅H₁₀NO₂S", "H₂O and carboxyl O of C₅H₁₀NO₂S", "H₂O and thioether S of C₅H₁₀NO₂S"], "bonds_to_the_centre": [{"donor": "carboxyl O of C₅H₁₀NO₂S", "B3LYP-D4_lengths_Å": [1.974], "ωB97M-V_bond_orders": [0.56]}, {"donor": "amine N of C₅H₁₀NO₂S", "B3LYP-D4_lengths_Å": [2.074], "ωB97M-V_bond_orders": [0.48]}, {"donor": "thioether S of C₅H₁₀NO₂S", "B3LYP-D4_lengths_Å": [2.332], "ωB97M-V_bond_orders": [0.63]}, {"donor": "H₂O", "B3LYP-D4_lengths_Å": [2.076, 2.124, 2.144], "ωB97M-V_bond_orders": [0.33, 0.27, 0.27]}], "ωB97M-V_charges_e": {"Ru": 1.16, "C₅H₁₀NO₂S": 0.23, "H₂O, on average": 0.2}, "ωB97M-V_spin_on_the_centre": 0.93, "most_positive_proton": {"on": "O", "ωB97M-V_charge_e": 0.454, "B3LYP-D4_bond_length_Å": 0.973}, "ωB97M-V_levels_eV": {"highest filled": -10.028, "lowest empty": -1.647}, "ωB97M-V_dipole_D": 17.08, "ωB97M-V_SMD_solvation_energy_kJ_per_mol": -921.8, "B3LYP-D4_zero_point_energy_kJ_per_mol": 620.1, "symmetry_number": 1, "searched": {"relaxations by the learned potential": 264, "constitutions ranked by DFT": 26, "forms that DFT began to relax": 9}, "other_forms": [{"form": "[Ru(C₅H₁₁NO₂S)(OH)(H₂O)₃]²⁺", "spin": "doublet", "shape": "octahedral", "donors": {"amine N of C₅H₁₁NO₂S": 1, "thioether S of C₅H₁₁NO₂S": 1, "OH": 1, "H₂O": 3}, "the_ligands'_movable_protons_are_on": {"carboxyl O": 1}, "free_energy_above_it_with_no_outer_waters_kJ_per_mol": {"ωB97M-V": 30.4, "PBE0-D3(BJ)": 32.8, "r²SCAN-D4": 25.1, "LC-ωPBE-D3(BJ)": 36.2}}], "B3LYP-D4_harmonic_wavenumbers_cm⁻¹": "66 90 104 139 149 162 168 171 177 198 206 222 228 247 256 269 288 308 324 348 368 372 396 425 458 470 481 528 604 644 652 713 728 748 767 782 797 813 859 895 920 970 979 1006 1025 1097 1148 1184 1195 1254 1275 1307 1332 1345 1363 1389 1407 1411 1430 1434 1589 1604 1606 1632 1723 3052 3066 3076 3122 3126 3144 3168 3182 3448 3504 3710 3715 3728 3793 3794 3797", "B3LYP-D4_atoms_Å": "Ru 0.000 0.000 0.000; N -1.284 -1.440 0.761; C -2.638 -0.826 0.845; C -2.808 -0.044 2.160; C -2.098 1.306 2.232; S -0.292 1.187 1.986; C 0.130 2.916 1.684; C -2.804 0.117 -0.348; O -1.688 0.683 -0.764; O -3.893 0.379 -0.835; H -1.309 -2.235 0.113; H -1.018 -1.840 1.668; H -3.404 -1.611 0.799; H -3.881 0.157 2.297; H -2.499 -0.697 2.992; H -2.475 2.012 1.478; H -2.232 1.756 3.226; H -0.114 3.481 2.595; H -0.431 3.296 0.821; H 1.211 2.956 1.496; O 1.780 -0.794 0.715; O 1.185 1.474 -1.010; O 0.282 -1.124 -1.780; H 1.808 -1.344 1.517; H 2.601 -0.272 0.680; H 0.705 2.286 -1.247; H 1.992 1.770 -0.556; H 0.182 -2.091 -1.747; H 1.118 -0.948 -2.247", "its_clusters_with_outer_waters": [{"hydrogen_bonds_given_to_the_outer_waters": 8, "hydrogen_bonds_taken_from_them": 2, "ωB97M-V_charge_on_them_e": 0.51, "B3LYP-D4_bonds_to_the_centre_Å": {"carboxyl O of C₅H₁₀NO₂S": [2.018], "amine N of C₅H₁₀NO₂S": [2.079], "thioether S of C₅H₁₀NO₂S": [2.352], "H₂O": [2.045, 2.078, 2.134]}, "ωB97M-V_chemical_potential_less_that_with_no_outer_waters_kJ_per_mol": -46.1}], "the_first_cluster's_B3LYP-D4_atoms_Å": "Ru 0.000 0.000 0.000; N -1.166 -1.456 0.918; C -2.534 -0.906 1.079; C -2.652 -0.073 2.369; C -2.002 1.309 2.337; S -0.214 1.261 1.974; C 0.093 3.000 1.597; C -2.851 -0.030 -0.136; O -1.814 0.573 -0.674; O -3.995 0.143 -0.534; H -1.187 -2.296 0.327; H -0.781 -1.763 1.820; H -3.264 -1.725 1.126; H -3.721 0.085 2.573; H -2.256 -0.674 3.203; H -2.465 1.961 1.582; H -2.098 1.797 3.318; H -0.140 3.582 2.500; H -0.527 3.321 0.751; H 1.158 3.096 1.354; O 1.771 -0.736 0.710; O 1.089 1.547 -0.986; O 0.172 -1.159 -1.716; H 1.689 -1.094 1.661; H 2.578 -0.162 0.566; H 0.915 1.691 -1.956; H 2.061 1.456 -0.853; H -0.045 -2.124 -1.580; H 1.032 -1.129 -2.230; O 1.179 -1.782 2.956; H 1.557 -2.687 3.009; H 1.390 -1.319 3.802; O 1.639 -0.372 5.270; H 2.574 -0.280 5.514; H 1.332 0.539 5.139; O 0.495 2.060 -3.546; H -0.483 1.861 -3.537; H 0.569 3.011 -3.718; O 3.617 0.888 -0.163; H 4.239 1.434 0.341; H 4.158 0.308 -0.776; O 2.388 -1.262 -3.172; H 2.418 -2.165 -3.526; H 2.266 -0.670 -3.965; O 4.958 -3.274 -0.628; H 5.442 -3.281 0.212; H 4.012 -3.409 -0.379; O -0.279 -3.668 -1.004; H -0.431 -4.362 -1.663; H 0.641 -3.801 -0.664; O 4.781 -0.790 -1.856; H 4.923 -1.649 -1.391; H 3.967 -0.945 -2.390; O 2.261 -3.476 0.011; H 2.110 -2.515 0.129; H 2.246 -3.837 0.927; O 2.185 -4.354 2.657; H 3.036 -4.600 3.054; H 1.586 -5.089 2.868; O 1.919 0.428 -5.200; H 2.705 0.902 -5.512; H 1.404 1.092 -4.677; O -2.097 1.458 -3.273; H -2.376 0.692 -3.797; H -2.063 1.134 -2.342"}], "run_times": ["a search by a learned potential (OrbMol-v2, with a cheap continuum), with single points by B3LYP-D4 in C-PCM water in PySCF, 3 runs (3 to 19 atoms): 18 to 195 s each on 8 vCPUs (AMD EPYC).", "relaxation of the likeliest forms by B3LYP-D4 in C-PCM water, in PySCF, 3 runs (19 atoms): 594 to 863 s each on 8 vCPUs (AMD EPYC).", "a search by a learned potential (OrbMol-v2, with a cheap continuum), with single points and forces by B3LYP-D4 in C-PCM water in PySCF (19 atoms): 160 s on 8 vCPUs (Intel Xeon).", "relaxation of the likeliest forms by B3LYP-D4 in C-PCM water, in PySCF (3 atoms): 17 s on 4 vCPUs (AMD EPYC).", "vibrations by B3LYP-D4 in C-PCM water, in PySCF (3 atoms): 5 s on 4 vCPUs (AMD EPYC).", "def2-TZVPD single points in PySCF, in four functionals in SMD water, and in ωB97M-V also in C-PCM and a vacuum, 8 runs (3 to 19 atoms): 11 to 653 s each on 4 vCPUs (AMD EPYC, Intel Xeon).", "vibrations by B3LYP-D4 in C-PCM water, in PySCF, 2 runs (19 atoms): 257 to 388 s each on 16 vCPUs (AMD EPYC).", "a search of outer waters by a learned potential (OrbMol-v2, with a cheap continuum), 7 runs (55 to 65 atoms): 582 to 1,822 s each on 32 vCPUs (AMD EPYC, Intel Xeon).", "relaxation with outer waters by B3LYP-D4 in C-PCM water, in PySCF, 6 runs (55 atoms): 592 to 1,447 s each on 16 vCPUs (AMD EPYC, Intel Xeon).", "vibrations with outer waters by B3LYP-D4 in C-PCM water, in PySCF, 21 runs (55 to 65 atoms): 1,477 to 3,735 s each on 32 vCPUs (AMD EPYC, Intel Xeon).", "def2-TZVPD single points in PySCF, in three functionals in SMD water, 6 runs (55 atoms): 1,135 to 2,246 s each on 16 vCPUs (AMD EPYC).", "a search by a learned potential (OrbMol-v2, with a cheap continuum), with single points by B3LYP-D4 in C-PCM water in PySCF (19 atoms): 144 s on 16 vCPUs (AMD EPYC).", "a search by a learned potential (OrbMol-v2, with a cheap continuum), with single points and forces by B3LYP-D4 in C-PCM water in PySCF (35 atoms): 1,916 s on 16 vCPUs (AMD EPYC).", "relaxation of the likeliest forms by B3LYP-D4 in C-PCM water, in PySCF (32 atoms): 2,148 s on 16 vCPUs (AMD EPYC).", "def2-TZVPD single points in PySCF, in four functionals in SMD water, and in ωB97M-V also in C-PCM and a vacuum, 4 runs (29 to 32 atoms): 949 to 1,017 s each on 8 vCPUs (AMD EPYC).", "vibrations by B3LYP-D4 in C-PCM water, in PySCF, 2 runs (29 to 32 atoms): 843 to 1,290 s each on 32 vCPUs (AMD EPYC).", "relaxation with outer waters by B3LYP-D4 in C-PCM water, in PySCF (65 atoms): 1,696 s on 32 vCPUs (AMD EPYC).", "def2-TZVPD single points in PySCF, in three functionals in SMD water (65 atoms): 2,155 s on 32 vCPUs (Intel Xeon)."]}